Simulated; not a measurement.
{"formula": "Tl6OSe2", "space_group": "C2/m", "property": "refractive index and optical absorption", "method": {"name": "r²SCAN+rVV10 by independent particles, moved to HSE06's gap, without excitons, local fields, phonons or spin–orbit coupling", "program": "dft", "known_error": "In our test on PbTe, whose gap spin–orbit coupling nearly closes, this method falsely made it a solar cell of 28% efficiency."}, "notes": ["Local fields would lower the index and the absorption most for light polarised perpendicular to its layers. In our tests on four layered semiconductors, that index less the one within the layers was 0.2 to 0.6 too high, so a large birefringence may be half the real one, and a small one many times too small or of the wrong sign. If p, d or f levels of Tl form a band edge, spin–orbit coupling mixes them, which can shrink the spread between polarisations.", "Coordinates of k are in the reciprocal axes of the conventional cell."], "caution": "Some of these results are doubtful; see the notes after them.", "structure": {"cell": {"a": 13.3, "b": 4.065, "c": 9.444, "beta": 100.95}, "sites": [["Tl", "4i", 0.0402, 0, 0.2632], ["Tl", "4i", 0.3618, 0, 0.4173], ["Tl", "4i", 0.3735, 0, 0.0328], ["O", "2a", 0, 0, 0], ["Se", "4i", 0.2897, 0, 0.718]], "relaxed_in": "r²SCAN+rVV10", "starting_structure": "a calculated one from the Alexandria database"}, "values": {"refractive_index_at_long_wavelengths": 3.68, "electronic_permittivity": 13.5, "refractive_index_at_589_nm": 4.37, "refractive_index_at_589_nm_by_polarisation": {"along b": 3.9, "at 31° from a": 4.32, "at 42° from c": 4.86}, "birefringence_at_long_wavelengths": 0.325, "birefringence_at_589_nm": 0.958, "abbe_number": null, "onset_of_direct_absorption_at_1_per_μm_eV": 1.03, "onset_above_band_gap_eV": 0.92, "onset_of_direct_absorption_at_10_per_μm_eV": 1.49, "direct_absorption_at_589_nm_per_μm": 29, "efficiency_of_an_ideal_solar_cell_0.5_μm_thick_by_direct_absorption_percent": 0.1}, "ground_state": {"method": "r²SCAN+rVV10", "program": "dft", "energy_above_hull_meV_per_atom": 38, "magnetic_order": "none"}, "notes_on_the_results": {"notes": ["Spin–orbit coupling takes much of HSE06's gap, so this spectrum, which lacks it, may be far from the real one.", "Every transition is moved up by 0.08 eV, which makes the least direct gap 0.64 eV, as in HSE06. The band gap in HSE06 is 0.11 eV, and without phonons nothing is absorbed between the two.", "The transition across r²SCAN+rVV10's least direct gap, at the zone-boundary point k = (0, 0, 0.5), is allowed: its Kane energy 2|p|²/m is 1.23 eV, as a mean over polarisations.", "Direct absorption that is under 1 per μm, but can still matter in a thick piece, begins at the least direct gap of 0.64 eV.", "Some polarisation reaches 1 per μm at 0.68 eV, and at 1.07 eV all of them do, a spread of 0.39 eV. The first polarisation lies at 50° from a and the last at 39° from c, 90° apart.", "Up to 8 eV, the mean ε₂, smoothed by 0.1 eV, has a peak of 17 at 2.9 eV.", "Light of 589 nm lies above the direct gap, so the index there is the real part of a complex one, which we haven't tested and which can change fast with the wavelength. The mean index doesn't rise from 656 nm to 486, where it is 4.25 and 3.97, so it has no Abbe number.", "Sunlight (AM1.5G) offers 69.0 mA/cm² above the band gap of 0.11 eV, of which a film 500 nm thick on a mirror, with no reflection at its front, absorbs 52.2 by direct transitions. With only the radiative loss of a perfect absorber with that gap, a film's efficiency would be 0.1%.", "Spin–orbit coupling, which is left out, leaves little or no band gap, and may move the onsets too. A solar cell's efficiency could be far from this one.", "The onsets share the error of HSE06's gap. In our tests on 27 semiconductors to which it gave under 1 eV, HSE06 missed the measured gap by 0.2 eV on average.", "The remaining notes are on the crystal's structure and ground state.", "In r²SCAN+rVV10, a gap as narrow as this crystal's is often half the real one, or less.", "Spin–orbit coupling takes the ground state's density of states at the Fermi level from 0.00 to 0.03 per eV per atom."]}, "run_times": {"this_property": ["HSE06 single point with band energies, 2 runs (9 atoms, 60 k-points): 32 s (bands at 4 k-points) and 45 s (bands at 5 k-points) on 16 vCPUs (Intel Xeon).", "r²SCAN+rVV10 single point with independent-particle optics (9 atoms, 144 k-points, 103 bands, k·p interpolation between the k-points): 1.8 min on 4 vCPUs (Intel Xeon).", "r²SCAN+rVV10 single point with independent-particle optics (9 atoms, 144 k-points, 1 k-point for the optics, 15 empty bands): 51 s on 4 vCPUs (Intel Xeon).", "Together these used 31 vCPU-minutes."]}}